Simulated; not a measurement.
{"formula": "Cu2CdSnTe4", "space_group": "I-42m", "property": "point defect", "of": {"defect": "Ho on Cd's site"}, "method": {"name": "HSE06 supercell at one k-point, with the atoms held where r²SCAN+rVV10 left them after a search in PBEsol, and corrected for its size, with the 4f electrons of Ho held in the core, as many as Ho³⁺ has", "program": "VASP 6.6.1, with our DFT code for the band gap and the permittivities, and pydefect 0.10.1 for the correction", "known_error": "This sort of defect wasn't checked systematically, but donors' levels deeper than 0.1 eV were 0.3 eV from measured ones on average, and anion vacancies' 0.5 eV; any level at which the 4f shell of Ho gains or loses an electron is missing, and so is any charge that needs one."}, "notes": ["Charges from +1 to −1 were calculated, in a supercell of 48 atoms whose images lie 11.6 Å apart. There, at one mean-value k-point, away from Γ, VASP relaxed eight defect structures with PBEsol, and then, with r²SCAN+rVV10, the best at each charge that the defect held. A relaxation stops, often at its first step in the second functional, once it is predicted to gain under 4 meV more in the first or 8 meV in the second, and that gain is counted. One that runs out of steps may have up to 50 meV left. The size correction (after Kumagai and Oba) uses a static permittivity of 12.9 to 13.7 by axis, from our DFT code's perturbation theory with r²SCAN. That functional gives this crystal a direct gap of only 0.21 eV, so the permittivity is a rough one, from a coarse k-mesh that avoids the points of high symmetry.", "The 4f electrons of Ho are held in the core, so any band edge, level or trapping that they would bring is left out.", "Only the nearest neighbours are listed, so longer bonds may be left out.", "A shallow level's depth isn't the hybrid's own, since the model takes its mass and permittivity from the study in r²SCAN.", "The remaining notes are on the crystal's structure and ground state.", "r²SCAN+rVV10 puts Cu's and Ag's filled d levels too high, so such a compound's gap is typically 0.6 to 1.1 eV too narrow, and can close.", "With spin–orbit coupling a gap in r²SCAN+rVV10 is usually too narrow, so it needn't be nearer the real one than the gap without."], "structure": {"cell": {"a": 6.218, "c": 12.299}, "sites": [["Cu", "4d", 0, 0.5, 0.25], ["Cd", "2a", 0, 0, 0], ["Sn", "2b", 0, 0, 0.5], ["Te", "8i", 0.2479, 0.2479, 0.358]], "relaxed_in": "r²SCAN+rVV10", "starting_structure": "a calculated one from the Materials Project"}, "values": {"host_band_gap_eV": 0.71, "stable_charges": [1, 0], "transition_levels": [{"charges": "+1/0", "above_valence_band_eV": 0.69, "below_conduction_band_eV": 0.02, "kind": "shallow donor"}]}, "ground_state": {"method": "r²SCAN+rVV10", "program": "our DFT code", "energy_above_hull_meV_per_atom": 12, "magnetic_order": "none"}, "notes_on_the_results": {"notes": ["VASP then ran HSE06 on four of the defect's structures and on the perfect cell, with the atoms held. Those are the states that were stable in r²SCAN or might become so, and the hybrid hasn't tested any other charge. The valence-band top is the perfect cell's highest level, moved by r²SCAN's step from its k-point to the true top, and the gap of 0.7 eV is HSE06's by our DFT code. Spin–orbit coupling is left out, and may narrow that gap by up to a few tenths of an eV.", "As the Fermi level rises through the gap, the defect's charge goes from +1 to 0. (+1/0) is shallow: no deeper state of its electron was found, and a hydrogen-like model with a calculated band mass of 0.21 free-electron masses binds it by roughly 0.016 eV. No negative state was found to be stable in the gap (though the crossing (+1/−1) lies only 0.31 eV inside the conduction band).", "Counting from the valence-band top, the study from r²SCAN+rVV10's energies, in the same gap, has (+1/0) shallow, about 0.016 eV from the conduction-band bottom by a hydrogen-like model.", "At a charge of +1, it has 4 Te at 2.93 Å, where Cd had 4 Te at 2.82 Å."]}, "run_times": {"this_property": ["Our DFT code, r²SCAN single point, 2 runs (8 atoms): 9 s (36 k-points) and 13 s (144 k-points) on 4 vCPUs (AMD EPYC).", "Our DFT code, r²SCAN single point with band energies, 4 runs (8 atoms): from 9 s (5×5×5 k-mesh, bands at 3 k-points) to 23 s (5×5×5 k-mesh, bands at 61 k-points) on 4 vCPUs (AMD EPYC), summing to 54 s.", "Our DFT code, HSE06 single point with band energies, 2 runs (8 atoms, 75 k-points): 79 s (bands at 2 k-points) and 1.8 min (bands at 3 k-points) on 16 vCPUs (AMD EPYC).", "Our DFT code, HSE06 single point (8 atoms, 75 k-points): 40 s on 16 vCPUs (AMD EPYC).", "Our DFT code, r²SCAN DFPT permittivity and Born charges with their ground state (8 atoms, 32 k-points): 8.8 min on 4 vCPUs (AMD EPYC).", "Our DFT code, r²SCAN DFPT Γ-point phonons with their ground state (8 atoms, 32 k-points): 29 min on 4 vCPUs (AMD EPYC).", "pydefect, finite-size charge corrections, 10 runs: 2 to 3 s each on 4 vCPUs (AMD EPYC), summing to 22 s.", "Its runs, timed or not, include those on the perfect crystal, and the semilocal search for the defect's structures."]}}